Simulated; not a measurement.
{"formula": "CuMg30AlO32", "space_group": "P4/mmm", "property": "Bader charges", "method": {"name": "r²SCAN, with Bader's analysis of the density", "program": "our DFT code", "known_error": "In our tests on over 100 crystals, our DFT code's and VASP's mean charges of an element differed by 0.01 e in the median, and by about 0.3 e at most, in perchlorates, where our DFT code's match a calculation with all the electrons."}, "notes": ["Sites are numbered by element in the order of the structure's list, and are given only where an element's atoms differ by 0.05 e or more.", "A Bader charge is not an oxidation state: in a salt it's usually smaller, and in an alloy it also counts how the atoms share the space.", "Our own script averages the atoms' charges, and gives any maximum of the density on a bond between two like atoms of a non-metal or metalloid to those atoms.", "The remaining notes are on the crystal's structure and ground state.", "r²SCAN binds monovalent Cu in oxides too weakly against divalent Cu and the metal, by about 0.1 eV for each Cu atom in our test against measurement. So it makes Cu₂O unstable against CuO and Cu, though the real one is stable.", "r²SCAN puts Cu's and Ag's filled d levels too high, so such a compound's gap is typically 0.8 to 1.5 eV too narrow, and can close."], "caution": "The crystal's structure or ground state is in some doubt; see the notes after the results.", "structure": {"cell": {"a": 8.411, "c": 8.4}, "sites": [["Cu", "1a", 0, 0, 0], ["Mg", "1b", 0, 0, 0.5], ["Mg", "1d", 0.5, 0.5, 0.5], ["Mg", "2e", 0, 0.5, 0.5], ["Mg", "2f", 0, 0.5, 0], ["Mg", "4j", 0.2463, 0.2463, 0], ["Mg", "4k", 0.2488, 0.2488, 0.5], ["Mg", "8s", 0.2471, 0, 0.2478], ["Mg", "8t", 0.2484, 0.5, 0.2501], ["Al", "1c", 0.5, 0.5, 0], ["O", "2g", 0, 0, 0.2615], ["O", "2h", 0.5, 0.5, 0.2363], ["O", "4i", 0, 0.5, 0.2499], ["O", "4l", 0.2658, 0, 0], ["O", "4m", 0.2526, 0, 0.5], ["O", "4n", 0.2673, 0.5, 0], ["O", "4o", 0.2532, 0.5, 0.5], ["O", "8r", 0.2505, 0.2505, 0.2494]], "relaxed_in": "r²SCAN", "starting_structure": "a calculated one from the Materials Project"}, "values": {"mean_charges_e": {"Cu": 0.64, "Mg": 1.74, "Al": 2.58, "O": -1.73}, "charges_of_unlike_sites_e": {"O1": -1.69, "O2": -1.75, "O3": -1.74, "O4": -1.7, "O5": -1.74, "O6": -1.75, "O7": -1.74, "O8": -1.74}, "mean_basin_volumes_Å3": {"Cu": 10.5, "Mg": 4.5, "Al": 3.3, "O": 14.0}}, "ground_state": {"method": "r²SCAN", "program": "our DFT code", "energy_above_hull_meV_per_atom": 31, "magnetic_order": "none"}, "notes_on_the_results": {"notes": ["The remaining notes are on the crystal's structure and ground state.", "Another structure of this formula, one from the Materials Project in space group P4/mmm too but with its atoms arranged differently, lies 6 meV per atom below the crystal."]}, "run_times": {"this_property": ["Our DFT code, r²SCAN single point with Bader charges (64 atoms, 5×5×5 k-mesh): 32 s on 16 vCPUs (AMD EPYC)."]}}